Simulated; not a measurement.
{"formula": "Ba4RhS", "space_group": "C2/m", "property": "plasma frequency and Fermi velocity", "method": {"name": "r²SCAN+rVV10", "program": "The DFT code and BoltzTraP2 26.3.1", "known_error": "In our tests on 28 metals, its plasma frequencies missed the measured ones by 13% in the median and were mostly too high, most of all in the magnets Fe and FeSn, at 1.7 and 2.6 times the measured."}, "notes": ["BoltzTraP2 interpolated the bands from 792 irreducible k-points. The sums over the Fermi surface are at 300 K, without spin–orbit coupling. The plasma frequency is Drude's, unscreened. All electrons are taken to have one mean free path λ, which isn't calculated. Correlations that make electrons heavier are left out.", "These are the figures of the magnetic order that is given, and can change much with that order."], "values": {"plasma_frequency_eV": 1.51, "rms_fermi_velocity_1e5_m_per_s": 2.77, "resistivity_times_mean_free_path_1e-16_ohm_m2": 64.2, "lowest_plasma_frequency_eV": 0.99, "highest_plasma_frequency_eV": 2.13, "resistivity_times_mean_free_path_along_best_axis_1e-16_ohm_m2": 35.8, "resistivity_times_mean_free_path_along_worst_axis_1e-16_ohm_m2": 125}, "structure": {"cell": {"a": 15.2, "b": 4.501, "c": 7.908, "beta": 100.85}, "sites": [["Ba", "4i", 0.1099, 0, 0.3536], ["Ba", "4i", 0.3863, 0, 0.1263], ["Rh", "2a", 0, 0, 0], ["S", "2d", 0, 0.5, 0.5]], "relaxed_in": "r²SCAN+rVV10", "starting_structure": "a calculated one from the Alexandria database"}, "ground_state": {"method": "r²SCAN+rVV10", "program": "dft", "energy_above_hull_meV_per_atom": null, "magnetic_order": "antiferromagnetic"}, "notes_on_the_results": {"notes": ["The plasma frequency is 2.13 eV along b, 1.15 at 10° from the normal to the ab plane and 0.99 at 10° from a, with a root mean square of 1.51. On their own k-mesh, these sums have 0.50 states per eV and atom at the Fermi level.", "The resistivity times λ is 35.8 × 10⁻¹⁶ Ω m² along b, 92.9 at 9° from the normal to the ab plane and 125 at 9° from a, with a harmonic mean of 64.2.", "The remaining notes are on the crystal's structure and ground state.", "The spin density's absolute value adds up to 1.11 μB per formula unit, and the moments within atomic spheres, without their signs, to 0.07. Before it's relaxed, this state lies 6.6 meV per atom below the one without spin. Another pattern of the spins is too close in energy to rank, so the pattern is in doubt, and with it the bands near the Fermi level. DFT often gives a metal weak moments that the real one lacks, so this one's may not be real.", "The energy above the hull has no value, since the competing phases weren't searched for spins that no one atom holds, which could lower them too. The crystal's state without spin lies at least 65 meV per atom above the hull, by our list of measured and predicted phases in the same method, and perhaps much more."]}, "run_times": {"this_property": ["r²SCAN+rVV10 single point with band energies (12 atoms, 192 k-points, bands at 46 k-points, spin-polarised): 2.9 min on 4 vCPUs (Intel Xeon).", "r²SCAN+rVV10 single point with band energies, 6 runs (12 atoms, 192 k-points, spin-polarised): from 1.8 min (bands at 320 k-points) to 4.0 min (bands at 792 k-points) on 16 vCPUs (Intel Xeon), summing to 14 min.", "BoltzTraP2, band interpolation and Boltzmann transport, 4 runs (12 atoms, 12 bands): from 3 s (121 irreducible k-points) to 5 s (792 irreducible k-points) on 4 vCPUs, summing to 15 s.", "Together these used 4.0 vCPU-hours."]}}